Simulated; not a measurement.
{"formula": "TiO1.938Se0.062", "space_group": "Pbca", "property": "random alloy", "of": {"alloy": "Ti(O1-xSex)2", "x": 0.031}, "method": {"name": "r²SCAN on a special quasirandom cell of 96 atoms, at 0 K and without the entropy of mixing; the gap is HSE06's without spin–orbit coupling, self-consistent on one k-point, plus what a dense mesh adds in the end members, and with degenerate band edges averaged", "program": "The DFT code, and icet 4.0 for the arrangement", "known_error": "In our tests on 25 oxides of early transition metals to which it gave 2 to 4 eV, HSE06 missed the measured gap, mostly an edge of absorption, by 0.4 eV on average, and was usually too wide."}, "notes": ["In our tests two codes' mixing energies differed by up to 1.3 meV per atom, which here would be 0.06 eV in the interaction parameter.", "The cell holds only 2 Se atoms, so it is a rough stand-in for a random alloy.", "The distances are means over each shared site's 3 nearest atoms.", "Se could take 2 kinds of site, and which it prefers wasn't sought.", "The formation energy is relative to ω-Ti (lower in r²SCAN than its usual form), O₂ molecules and trigonal Se.", "The TiO₂ on the hull lies 14 meV per atom below its usual form, which is in space group P4_2/mnm (COD 9001681)."], "values": {"band_gap_eV": 2.12, "band_gap_with_spin_orbit_eV": 2.11, "gap_type": null, "bowing_at_this_x_eV": null, "end_members_gaps_in_this_structure_eV": {"TiO2": 3.87}, "mixing_energy_meV_per_atom": 53.5, "interaction_parameter_eV_per_shared_site": 2.652, "formation_energy_eV_per_atom": -3.2, "density_g_per_cm3": 4.18, "volume_Å3_per_atom": 11.08, "volume_above_vegards_law_percent": 0.7, "mean_nearest_neighbour_distances_Å": {"Ti–O": 1.98, "Ti–Se": 2.39}}, "structure": {"cell": {"a": 5.168, "b": 9.321, "c": 5.527}, "sites": [["Ti", "8c", 0.1367, 0.1292, 0.0904], [{"O": 0.969, "Se": 0.031}, "8c", 0.0391, 0.7324, 0.1129], [{"O": 0.969, "Se": 0.031}, "8c", 0.1832, 0.5104, 0.3503]], "relaxed_in": "r²SCAN", "starting_structure": "one between the relaxed TiO2 and TiSe2, both begun in the structure of TiO2, which is a measured one from the Crystallography Open Database"}, "ground_state": {"method": "r²SCAN", "program": "dft", "energy_above_hull_meV_per_atom": 63}, "notes_on_the_results": {"notes": ["The valence top has only 28% of its weight at Γ. So the gap is neither direct nor indirect, and may be that of an impurity level within TiO2's gap.", "The bowing has no value, since the end members' structures differ too much. Taken as they stand, the gaps would give 54.80 eV.", "That figure is of the gap at Γ, which is 3.87 eV in TiO2 and 0.92 in TiSe2.", "In the form that it relaxes to, TiSe2 has a gap of 0.71 eV.", "TiSe2 keeps this space group, but differs much from TiO2 in its atoms' places or its cell's shape, and the mixing energy and Vegard's law are taken from that form.", "Among measured and predicted phases the hull is of TiO2 (I4_1/amd) and TiSe2 (P-3m1), and lies 9 meV per atom below those end members.", "The structure is the supercell's average, in TiO2's symmetry, and the atoms lie up to 0.50 Å from its sites. A learned potential took the relaxation's first steps, and DFT finished it."]}, "run_times": {"this_property": ["r²SCAN single point, 2 runs (24 atoms): 13 s (150 k-points) and 14 s (36 k-points, spin-polarised) on 4 vCPUs (AMD EPYC).", "r²SCAN relaxation (24 atoms, 36 k-points, 6 steps): 9 s on 16 vCPUs (AMD EPYC).", "r²SCAN single point with band energies (24 atoms, 36 k-points, bands at 70 k-points): 9 s on 16 vCPUs (AMD EPYC).", "r²SCAN single point with band energies (24 atoms, 36 k-points, bands at 4 k-points): 7 s on 4 vCPUs (AMD EPYC).", "The learned potential PET-MAD, first guess at the structure, which DFT may not use (24 atoms): 20 s on 4 vCPUs (AMD EPYC).", "r²SCAN single point, 6 runs (24 atoms): from 16 s (24 k-points, light settings) to 46 s (32 k-points) on 4 vCPUs (Intel Xeon), summing to 3.1 min.", "r²SCAN single point, 3 runs (24 atoms): from 10 s (90 k-points) to 27 s (96 k-points) on 16 vCPUs (Intel Xeon), summing to 56 s.", "r²SCAN relaxation, 4 runs: from 10 s (24 atoms, 18 k-points, 2 steps) to 1.7 min (96 atoms, 2×2×2 k-mesh, 9 steps) on 16 vCPUs (Intel Xeon), summing to 2.8 min.", "r²SCAN single point with band energies, 3 runs: from 13 s (96 atoms, 1 k-point, bands at 2 k-points) to 41 s (24 atoms, 48 k-points, bands at 71 k-points) on 16 vCPUs (Intel Xeon), summing to 68 s.", "r²SCAN single point with band energies, 2 runs (24 atoms, 4 k-points, bands at 4 k-points): 9 to 20 s each on 4 vCPUs (Intel Xeon).", "The learned potential PET-MAD, relaxations of the shaken end members, with the choice of their supercell (96 atoms): 36 s on 4 vCPUs (Intel Xeon).", "HSE06 single point with band energies, 3 runs (24 atoms, bands at 4 k-points): from 41 s to 1.8 min (both of those: 4 k-points) on 16 vCPUs (Intel Xeon), summing to 3.1 min.", "HSE06 single point with band energies (24 atoms, 32 k-points, bands at 4 k-points): 66 s on 32 vCPUs (Intel Xeon).", "icet and the learned potential PET-MAD, search for a special quasirandom structure, and its relaxation to start DFT from (96 atoms): 65 s on 4 vCPUs (Intel Xeon).", "r²SCAN+SOC single point with band energies (24 atoms, 4 k-points, bands at 4 k-points): 22 s on 4 vCPUs (Intel Xeon).", "r²SCAN+SOC single point with band energies, 2 runs: 22 s (24 atoms, 4 k-points, bands at 4 k-points) and 41 s (96 atoms, 1 k-point, bands at 1 k-point) on 16 vCPUs (Intel Xeon).", "HSE06 single point with unfolded bands (96 atoms, 1 k-point, bands at 2 k-points): 15 min on 16 vCPUs (Intel Xeon).", "Together these used 7.6 vCPU-hours.", "Its runs, timed or not, include those on its pure end members."]}}